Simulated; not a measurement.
{"formula": "SnGeTe2", "space_group": "R-3m", "property": "a calculation that gave no result", "of": {"calculation": "an absorption spectrum with spin–orbit coupling", "settings": {"gap": "HSE06", "wavelength": 589, "thickness": 500}}, "method": {"name": "an absorption spectrum with spin–orbit coupling, for the crystal as relaxed in r²SCAN+rVV10", "program": "dft"}, "notes": ["The remaining notes are on the crystal's structure and ground state.", "The ground state's two gaps alone don't show whether spin–orbit coupling has inverted the bands.", "With spin–orbit coupling a gap in r²SCAN+rVV10 is usually too narrow, unless the bands are inverted, so it needn't be nearer the real one than the gap without."], "caution": "The crystal's structure or ground state is in some doubt; see the notes after the results.", "structure": {"cell": {"a": 4.337, "c": 21.304}, "sites": [["Sn", "3a", 0, 0, 0], ["Ge", "3b", 0, 0, 0.5], ["Te", "6c", 0, 0, 0.2443]], "relaxed_in": "r²SCAN+rVV10", "starting_structure": "a calculated one from the Alexandria database"}, "ground_state": {"method": "r²SCAN+rVV10", "program": "dft", "energy_above_hull_meV_per_atom": 36, "magnetic_order": "none"}, "notes_on_the_results": {"notes": ["With spin–orbit coupling r²SCAN's bands have no gap, against 0.18 eV without it, and a metal's spectrum with the coupling hasn't been set up here.", "The remaining notes are on the crystal's structure and ground state.", "In r²SCAN+rVV10, a gap as narrow as this crystal's is often half the real one, or less."]}, "run_times": {"this_calculation": ["r²SCAN single point, 2 runs (4 atoms): 4 s (108 k-points) and 6 s (392 k-points) on 4 vCPUs (AMD EPYC).", "r²SCAN single point with band energies, 4 runs (4 atoms, 196 k-points): from 4 s (bands at 18 k-points) to 6 s (bands at 37 k-points) on 4 vCPUs (AMD EPYC), summing to 21 s.", "r²SCAN+SOC single point with band energies (4 atoms, 108 k-points, with a search for the band edges over many further k-points): 9 s on 16 vCPUs (AMD EPYC).", "Together these used 4.5 vCPU-minutes."]}}